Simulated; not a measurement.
{"formula": "Rh2Pd2Pt3", "space_group": "C2/m", "property": "magnetic ground state among collinear orders", "method": {"name": "r²SCAN", "program": "dft", "known_error": "On metals with no moment on V to Ni or in an f shell in our tests, it told rightly whether a magnet has a net moment or is an antiferromagnet in 4 of 7, gave moments to 7 of 18 that have no magnetic order, and made weak magnets' moments several times too large. Its competing phases and elements may have used any of our builds. Put on one zero, their energies agreed within 0.13 meV per atom in nine of ten, but about one magnetic run in fifty ended in another state."}, "notes": ["The moments are spins alone, and a site's is that within a sphere whose radius is about 0.4 of its atom's shortest bond.", "A label such as Pt1 counts that element's sites, in the structure's order.", "The values with spin–orbit coupling rest on a further run, with no atom moved and the spins started along c. All the others leave it out.", "The magnetic orders were compared without spin–orbit coupling, which is strong on Rh, and can change which is lowest.", "r²SCAN can give a metal moments that are too large, or that the real one lacks, and can choose the wrong order."], "caution": "Some of these results are doubtful; see the notes after them.", "structure": {"cell": {"a": 8.756, "b": 3.874, "c": 6.175, "beta": 98.06}, "sites": [["Rh", "4i", 0.1435, 0, 0.4331], ["Pd", "4i", 0.2877, 0, 0.8549], ["Pt", "2a", 0, 0, 0], ["Pt", "4i", 0.4282, 0, 0.2904]], "relaxed_in": "r²SCAN", "starting_structure": "a calculated one from the Alexandria database"}, "values": {"magnetic_order": "ferromagnetic", "kind_of_order_is_decided_in_this_method": true, "net_moment_μB_per_formula_unit": 3.74, "magnetisation_T": 0.42, "site_moments_μB": {"Rh": 0.96, "Pd": 0.39, "Pt1": 0.37, "Pt2": 0.39}, "spin_polarisation_at_fermi_level_percent": -7, "with_spin_orbit": {"sizes_of_spin_moments_μB": {"Rh": 0.82, "Pd": 0.31, "Pt": 0.3}, "net_spin_moment_μB_per_formula_unit": 3.07}, "without_it_on_the_same_k_points": {"sizes_of_spin_moments_μB": {"Rh": 0.96, "Pd": 0.39, "Pt": 0.38}, "net_spin_moment_μB_per_formula_unit": 3.71}, "list_of_orders": [{"order": "parallel spins", "energy_meV_per_magnetic_atom": 0}, {"order": "no moments", "energy_meV_per_magnetic_atom": 36}]}, "ground_state": {"method": "r²SCAN", "program": "dft", "energy_above_hull_meV_per_atom": 25}, "notes_on_the_results": {"notes": ["By their coarse meshes of k-points, the list's energies can be several meV off.", "The polarisation is averaged over about 0.1 eV, and is negative since it favours the minority spin.", "This is the lowest state found from 37 collinear starts. The list's distances and energies, per Rh, are from rougher runs with fewer k-points, on the structure relaxed from parallel spins. With the two compared states relaxed and with the full k-points, the best other state lies 27 meV per Rh higher."]}}